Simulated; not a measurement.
{"material": "amorphous SiO₂/largely crystalline HfO₂ with an oxide layer of 75% P and 25% Po", "family": "dipole layers between amorphous silica and largely crystalline hafnia", "design": {"dopant": "P", "codopant": "Po", "share": 25}, "added_cations_1e14_per_cm2": {"P": 5.44, "Po": 1.81}, "method": "Learned potentials made this structure. NEP89 quenched the two films, and PET-MAD relaxed them, and then, with every mass set to 25 u, melted the middle of the stack at 5000 K, held it at 3200 K for 4.5 ps, cooled it to 1400 K in 9 ps and then to 100 K, and relaxed it. r²SCAN at 500 eV (PAW, Γ point, dipole correction) then relaxed it for up to 12 steps, towards 0.12 eV/Å. Atoms tagged 0 stayed where the potentials put them, and those tagged 2 moved as one body. The undoped stacks' and crystalline oxides' values were calculated beforehand in the DFT code, with the same PAW files. A threshold shift is the vacuum step of a blank, which is the same stack with a layer of HfO₂, less this stack's. In trials with P alone, no chain of bonds joined the silica to the hafnia in 3 of 16 cells. The shift of such a cell is that of two separate faces with the oxide between them, and not of a bonded gate stack.", "check_against_measurements": "This method missed its check: for six elements, differences between mean shifts were 0.32 V off, where 0.25 was allowed and predicting no change gives 0.44. That supports a large change's direction, and not its size. The other quantities are unchecked. No measured shift was compared for P. No measured shift was compared for Po.", "limits": "There is no silicon channel, gate metal or fixed charge, and the layer was put at the interface by hand. The potentials have no explicit long-range electrostatics. PET-MAD's energies favour large dipoles more than r²SCAN's do, so it probably exaggerates differences between layers. The slab's free faces can set its gap. The melt's height is fixed by an assumed volume for each oxide, which the added thickness mostly repeats.", "note": "This is one small glass. Its step scatters from glass to glass by 0.6 to 1.2 V, depending on the layer, so only the mean of many is a prediction. A state's shares are as the DFT code divides it among the atoms, and another division would give other shares.", "zero_of_the_shifts": "The blank only adds HfO₂ to HfO₂, which should shift nothing, yet its vacuum step lies 0.26 ± 0.05 V from that of the stack with no layer, for an unknown cause. So the zero of these shifts is unsure by about that much, and those from the blank were mostly more negative than the measured ones.", "threshold_shift_of_all_cells_V": {"mean": -1.216, "standard_error": 0.086, "cells": 121, "mean_from_the_stack_with_no_layer": -0.967}, "r2SCAN": {"vacuum_step_hafnia_less_silica_eV": 0.408, "slab_gap_eV": 1.953, "highest_filled_state_shares": {"O": 0.95, "Si": 0.0, "Hf": 0.05, "Po": 0.0, "P": 0.0}, "lowest_empty_state_shares": {"O": 0.45, "Si": 0.02, "Hf": 0.01, "Po": 0.52, "P": 0.01}, "threshold_shift_V": -1.804, "largest_force_left_eV_per_angstrom": 0.376, "dopants": {"P": {"effective_coordination_number": 3.93, "oxygen_bond_angstrom": 1.541, "share_of_its_oxygens_on_Si": 0.05, "share_of_its_oxygens_on_Hf": 0.68}, "Po": {"effective_coordination_number": 3.48, "oxygen_bond_angstrom": 2.041, "share_of_its_oxygens_on_Si": 0.25, "share_of_its_oxygens_on_Hf": 0.5}}, "Si_O_Si_bridges": 46, "oxygens_on_one_Si": 4, "O_O_bonds": 0}, "structure_from_the_learned_potentials": {"cell_angstrom": [10.5, 10.5, 30.0], "elements": "O O Si O Si O O O O O Si Si O O O O O O O Si O O Si O O O O O Si O O O O Si O Si O Si O O Si O O O Si O O O Si O Si Si Si Si Si O O O O O O O O O Si Si Si Si O Si O Si O O O Hf O O O O O O O Hf Hf O O O O O Hf Hf O O O O O O Hf Hf O O Hf O Hf O O Hf Hf O Hf Hf O O Hf O Hf O O Hf O O O O O O Hf O Hf O O Hf O O O Hf O Hf Hf O O Hf Hf O Po O O P O O O O O P O O O P Po O O P O O O O O P O O P", "tags": "111011001000011111000100110010101011101010011011010000000011000001111111212212121112222111212211112111111221122112221222212122221122111211222112111111111111111111111111111", "positions_angstrom": [[2.132, 3.374, 11.795], [10.236, 4.704, 9.452], [2.157, 0.574, 9.417], [2.556, 7.418, 8.63], [1.353, 1.972, 11.867], [8.462, 9.68, 14.889], [2.048, 0.667, 7.803], [3.734, 3.728, 5.869], [1.691, 9.544, 9.76], [0.396, 8.59, 7.585], [4.088, 7.032, 8.28], [5.14, 9.681, 6.75], [4.251, 5.845, 7.192], [5.248, 6.364, 15.224], [6.569, 8.775, 10.143], [10.437, 2.195, 12.624], [0.13, 7.381, 9.847], [0.884, 5.654, 11.614], [7.866, 5.01, 7.48], [4.957, 4.532, 6.554], [5.914, 10.472, 7.952], [8.186, 0.022, 9.244], [1.022, 4.642, 8.443], [4.654, 8.32, 7.49], [6.267, 1.598, 10.277], [6.916, 9.105, 12.858], [7.579, 8.41, 7.781], [7.849, 2.363, 8.22], [3.666, 1.281, 13.52], [9.134, 9.117, 5.708], [2.258, 0.908, 12.728], [1.551, 3.405, 7.531], [7.221, 4.216, 9.856], [1.189, 8.236, 8.933], [6.661, 4.249, 15.239], [10.216, 5.958, 10.53], [4.924, 7.69, 11.953], [7.139, 3.821, 8.3], [3.564, 5.501, 11.677], [9.204, 5.132, 5.337], [2.21, 4.837, 11.151], [6.347, 9.361, 5.675], [3.873, 10.435, 6.077], [2.254, 4.841, 9.506], [5.854, 8.932, 11.588], [7.524, 7.031, 5.594], [6.196, 5.483, 11.776], [1.146, 1.46, 10.332], [2.306, 0.413, 6.219], [3.644, 1.12, 9.833], [7.704, 5.474, 5.932], [7.001, 9.549, 8.775], [0.225, 5.644, 5.725], [2.143, 3.384, 5.989], [7.676, 8.526, 6.155], [5.615, 3.677, 7.77], [6.231, 4.824, 5.525], [2.024, 1.841, 5.486], [4.88, 6.54, 9.607], [8.898, 2.025, 10.61], [0.423, 7.21, 5.269], [0.58, 5.734, 7.319], [1.295, 9.807, 5.554], [1.266, 4.502, 5.16], [0.193, 8.676, 5.994], [4.894, 6.259, 11.217], [7.577, 4.808, 11.308], [7.768, 1.537, 9.604], [8.733, 5.968, 11.172], [8.865, 2.251, 12.207], [8.149, 0.98, 12.922], [4.84, 1.196, 10.937], [9.184, 6.993, 23.005], [4.522, 2.035, 12.304], [7.435, 9.746, 24.779], [5.687, 8.457, 24.399], [4.743, 7.422, 17.622], [2.189, 4.473, 22.815], [3.754, 0.531, 21.172], [3.939, 2.063, 24.838], [6.434, 2.77, 19.874], [9.798, 7.433, 13.794], [1.841, 2.927, 19.068], [9.191, 3.214, 24.403], [0.436, 0.629, 23.304], [5.693, 4.465, 22.818], [0.44, 2.063, 24.832], [5.048, 0.33, 18.984], [9.829, 0.106, 18.779], [2.014, 0.421, 19.212], [9.185, 8.458, 24.397], [6.782, 7.832, 17.9], [3.932, 9.747, 24.773], [7.436, 7.306, 24.826], [3.793, 8.492, 20.947], [0.362, 8.682, 17.552], [3.927, 3.24, 20.459], [8.882, 3.09, 16.572], [7.436, 5.874, 23.299], [3.588, 1.656, 19.202], [6.028, 8.195, 19.729], [6.413, 9.153, 16.528], [5.386, 9.854, 20.644], [0.628, 0.494, 21.264], [4.157, 7.031, 19.584], [3.934, 7.308, 24.825], [3.936, 4.503, 24.771], [2.159, 4.395, 20.491], [0.379, 1.662, 19.739], [0.432, 9.748, 24.77], [3.935, 5.876, 23.299], [5.654, 4.459, 20.706], [7.553, 5.251, 21.118], [7.441, 2.061, 24.84], [3.937, 0.629, 23.311], [0.438, 4.504, 24.766], [3.609, 6.115, 16.764], [5.69, 9.716, 22.82], [2.187, 6.996, 23.001], [5.691, 3.211, 24.406], [2.189, 1.743, 23.017], [0.233, 8.631, 20.057], [5.686, 6.99, 23.009], [0.537, 5.743, 21.091], [2.184, 9.719, 22.815], [9.189, 4.468, 22.816], [2.19, 3.215, 24.401], [5.69, 1.74, 23.024], [6.415, 10.216, 14.941], [7.087, 6.055, 16.908], [9.187, 1.744, 23.019], [7.438, 0.626, 23.312], [2.914, 5.581, 18.628], [8.846, 2.398, 20.11], [5.642, 5.642, 19.206], [2.186, 8.46, 24.394], [3.884, 5.686, 21.163], [2.031, 9.538, 20.68], [0.436, 5.878, 23.293], [7.441, 4.502, 24.774], [9.181, 9.719, 22.818], [9.459, 4.596, 20.634], [10.224, 4.49, 16.713], [0.437, 7.308, 24.821], [6.925, 2.892, 16.95], [2.464, 9.838, 16.641], [9.892, 4.705, 18.638], [2.939, 3.01, 16.064], [4.588, 0.151, 14.188], [3.079, 2.279, 14.7], [7.221, 0.569, 20.829], [0.469, 3.253, 21.036], [8.081, 3.671, 12.364], [9.349, 6.326, 14.74], [4.896, 10.185, 11.484], [2.525, 8.346, 18.767], [1.46, 3.407, 16.308], [1.952, 8.658, 17.33], [8.996, 9.478, 13.052], [7.719, 6.401, 14.524], [9.868, 4.917, 14.508], [7.514, 1.68, 19.785], [2.1, 7.337, 16.468], [8.653, 8.374, 18.592], [9.654, 6.481, 16.248], [7.524, 1.217, 18.327], [3.723, 4.31, 15.89], [6.604, 5.759, 15.47], [6.665, 1.517, 15.584], [3.625, 2.203, 17.161], [9.982, 9.091, 18.811]]}, "structure_after_r2SCAN": {"cell_angstrom": [10.5, 10.5, 30.0], "elements": "O O Si O Si O O O O O Si Si O O O O O O O Si O O Si O O O O O Si O O O O Si O Si O Si O O Si O O O Si O O O Si O Si Si Si Si Si O O O O O O O O O Si Si Si Si O Si O Si O O O Hf O O O O O O O Hf Hf O O O O O Hf Hf O O O O O O Hf Hf O O Hf O Hf O O Hf Hf O Hf Hf O O Hf O Hf O O Hf O O O O O O Hf O Hf O O Hf O O O Hf O Hf Hf O O Hf Hf O Po O O P O O O O O P O O O P Po O O P O O O O O P O O P", "tags": "111011001000011111000100110010101011101010011011010000000011000001111111212212121112222111212211112111111221122112221222212122221122111211222112111111111111111111111111111", "positions_angstrom": [[2.001, 3.49, 11.78], [10.237, 4.716, 9.454], [2.173, 0.568, 9.425], [2.556, 7.418, 8.63], [1.353, 2.04, 11.944], [8.781, 9.958, 14.61], [2.048, 0.667, 7.803], [3.734, 3.728, 5.869], [1.714, 9.537, 9.748], [0.396, 8.59, 7.585], [4.088, 7.032, 8.28], [5.14, 9.681, 6.75], [4.251, 5.845, 7.192], [5.457, 7.183, 14.87], [6.477, 8.816, 10.109], [10.378, 2.142, 12.636], [0.086, 7.425, 9.799], [0.869, 5.776, 11.564], [7.866, 5.01, 7.48], [4.957, 4.532, 6.554], [5.914, 10.472, 7.952], [8.201, 0.009, 9.261], [1.022, 4.642, 8.443], [4.654, 8.32, 7.49], [6.279, 1.592, 10.214], [7.021, 9.228, 12.716], [7.579, 8.41, 7.781], [7.849, 2.363, 8.22], [3.79, 1.76, 13.498], [9.134, 9.117, 5.708], [2.343, 1.19, 12.916], [1.551, 3.405, 7.531], [7.187, 4.242, 9.848], [1.189, 8.236, 8.933], [6.614, 4.962, 14.972], [10.187, 6.014, 10.488], [4.9, 7.786, 11.94], [7.139, 3.821, 8.3], [3.536, 5.585, 11.676], [9.204, 5.132, 5.337], [2.181, 4.93, 11.138], [6.347, 9.361, 5.675], [3.873, 10.435, 6.077], [2.254, 4.871, 9.494], [5.847, 9.024, 11.589], [7.524, 7.031, 5.594], [6.18, 5.571, 11.762], [1.213, 1.418, 10.433], [2.306, 0.413, 6.219], [3.679, 1.083, 9.766], [7.704, 5.474, 5.932], [7.001, 9.549, 8.775], [0.225, 5.644, 5.725], [2.143, 3.384, 5.989], [7.676, 8.526, 6.155], [5.615, 3.677, 7.77], [6.231, 4.824, 5.525], [2.024, 1.841, 5.486], [4.875, 6.566, 9.61], [8.897, 2.064, 10.601], [0.423, 7.21, 5.269], [0.58, 5.734, 7.319], [1.295, 9.807, 5.554], [1.266, 4.502, 5.16], [0.193, 8.676, 5.994], [4.871, 6.344, 11.228], [7.554, 4.915, 11.264], [7.784, 1.533, 9.597], [8.687, 6.075, 11.066], [8.822, 2.374, 12.189], [7.944, 1.192, 12.856], [4.846, 1.258, 10.887], [9.435, 8.246, 22.607], [4.516, 2.294, 12.085], [7.686, 10.998, 24.38], [5.938, 9.71, 24.001], [4.989, 8.425, 17.168], [2.44, 5.726, 22.417], [4.006, 1.765, 20.77], [4.19, 3.316, 24.439], [6.74, 4.009, 19.44], [9.967, 7.786, 13.224], [2.121, 4.115, 18.706], [9.442, 4.467, 24.005], [0.687, 1.882, 22.906], [5.944, 5.718, 22.42], [0.691, 3.316, 24.434], [5.332, 1.588, 18.599], [10.099, 1.143, 18.412], [2.265, 1.609, 18.815], [9.436, 9.71, 23.999], [7.065, 8.596, 17.69], [4.183, 11.0, 24.375], [7.687, 8.558, 24.427], [4.014, 9.727, 20.514], [0.552, 9.651, 17.2], [4.218, 4.477, 20.082], [8.93, 3.968, 16.36], [7.687, 7.127, 22.9], [3.836, 2.858, 18.895], [6.208, 9.416, 19.293], [6.838, 9.924, 16.289], [5.627, 11.061, 20.246], [0.859, 1.698, 20.855], [4.354, 8.263, 19.146], [4.185, 8.56, 24.426], [4.187, 5.755, 24.372], [2.409, 5.585, 20.132], [0.615, 2.833, 19.318], [0.683, 11.001, 24.371], [4.186, 7.129, 22.9], [5.923, 5.7, 20.324], [7.823, 6.447, 20.706], [7.692, 3.314, 24.442], [4.188, 1.882, 22.913], [0.689, 5.757, 24.368], [3.77, 7.178, 16.338], [5.941, 10.968, 22.422], [2.438, 8.248, 22.603], [5.942, 4.464, 24.007], [2.44, 2.996, 22.618], [0.544, 9.732, 19.711], [5.937, 8.242, 22.61], [0.78, 6.914, 20.658], [2.435, 10.972, 22.417], [9.44, 5.721, 22.417], [2.44, 4.468, 24.003], [5.941, 2.993, 22.625], [6.768, 10.896, 14.66], [7.306, 6.81, 16.553], [9.438, 2.996, 22.621], [7.689, 1.879, 22.914], [3.164, 6.733, 18.229], [9.105, 3.529, 19.815], [5.998, 6.948, 18.848], [2.436, 9.712, 23.996], [4.151, 6.928, 20.74], [2.254, 10.753, 20.298], [0.687, 7.131, 22.895], [7.692, 5.754, 24.375], [9.432, 10.971, 22.42], [9.725, 5.729, 20.283], [10.428, 5.164, 16.38], [0.688, 8.561, 24.422], [6.999, 3.575, 16.637], [2.432, 11.035, 16.147], [10.194, 5.577, 18.265], [3.063, 3.903, 15.7], [4.833, 0.763, 14.186], [3.406, 3.08, 14.413], [7.408, 1.818, 20.574], [0.746, 4.404, 20.666], [8.141, 3.83, 12.317], [9.509, 6.799, 14.317], [4.909, 10.305, 11.576], [2.802, 9.561, 18.272], [1.54, 3.891, 15.974], [2.123, 9.798, 16.875], [9.068, 9.693, 12.752], [7.905, 6.934, 14.147], [9.984, 5.379, 14.143], [7.764, 2.857, 19.488], [2.356, 8.496, 16.012], [8.919, 9.337, 18.352], [9.939, 7.132, 15.754], [7.815, 2.22, 18.109], [3.43, 5.364, 15.428], [6.748, 6.466, 15.169], [7.076, 2.194, 15.277], [3.962, 3.371, 16.815], [10.223, 10.13, 18.478]]}, "run_times": ["melt and quench of 2 cells with the learned potential PET-MAD, 64 runs (171 atoms): 2,550 to 6,141 s each on 4 vCPUs (AMD EPYC, Intel Xeon).", "r²SCAN relaxation, 126 runs (171 atoms): 370 to 3,231 s each on 16 vCPUs (AMD EPYC, Intel Xeon).", "HSE06 single point, 4 runs (171 atoms): 713 to 1,000 s each on 16 vCPUs (AMD EPYC)."]}